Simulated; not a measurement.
{"formula": "InGaBi", "space_group": "P2_1/m", "property": "optical response and colour of a metal", "method": {"name": "r²SCAN+rVV10", "program": "dft", "known_error": "In our tests on 21 metals, its reflectance near 633 nm missed the measured one by 4 percentage points in the median, but by 19 to 28 in copper, TiN and AuAl₂, and in an earlier test by 38 in VN."}, "notes": ["The spectrum is that of independent particles, without local fields or spin–orbit coupling. The free electrons' damping isn't calculated, but taken as 0.1 eV. The transitions between bands are smeared by 0.1 eV, and their lifetimes, which would smooth peaks and dips, are left out.", "A reflectance is a flat surface's at normal incidence, and the colour is that of its mirror reflection in daylight. They and ε are means over polarisations. The film is free-standing and has that mean ε, and the sunlight is AM1.5G. The sphere is far smaller than the wavelength, and a value for a range is a mean over photon energy.", "The lowest plasmon is taken as the first energy at which ε₁ rises through zero with an ε₂ under 2, or under 5 if that zero is sharp. The strongest peak of energy loss can lie far higher. Over 8 eV ε₁ often grazes zero, so the plasmon can be many eV wide, and another zero could have counted. Its energy hasn't been tested against measurement."], "values": {"unscreened_plasma_energy_of_free_electrons_eV": 7.35, "least_unscreened_plasma_energy_over_polarisations_eV": 6.71, "polarisation_of_plasmon_and_onset": "in the direction in which the crystal conducts best", "lowest_plasmon_eV": 12.7, "interband_onset_eV": null, "reflectance_percent": {"450 nm": 83, "550 nm": 82, "633 nm": 80, "650 nm": 81}, "permittivity_at_633_nm": {"ε1": -32, "ε2": 30}, "interband_ε2": {"0.5 eV": 116, "0.75 eV": 93, "1 eV": 87, "1.25 eV": 61, "1.5 eV": 47, "2 eV": 28, "3 eV": 8.4, "5 eV": 3.0}, "plasmonic_quality_−ε1/ε2_at_633_nm": 1.1, "colour_CIELAB": {"L*": 92, "a*": 0, "b*": -1, "C*": 1}, "sunlight_absorbed_by_an_opaque_piece_percent": 17, "daylight_through_a_10_nm_film_percent": 11, "width_of_hyperbolic_range_eV": 0.0, "absorption_of_a_small_sphere_in_water_um2_per_um3": {"400 to 700 nm": 5.7, "700 to 1350 nm": 1.7}, "mean_interband_ε2_from_800_to_2500_nm": 78}, "structure": {"cell": {"a": 6.023, "b": 3.277, "c": 8.013, "beta": 103.59}, "sites": [["In", "2e", 0.149, 0.25, 0.3937], ["Ga", "2e", 0.8547, 0.25, 0.0609], ["Bi", "2e", 0.4743, 0.25, 0.7639]], "relaxed_in": "r²SCAN+rVV10", "starting_structure": "a calculated one from the Alexandria database"}, "ground_state": {"method": "r²SCAN+rVV10", "program": "dft", "energy_above_hull_meV_per_atom": 97, "magnetic_order": "none"}, "notes_on_the_results": {"notes": ["The free electrons' plasma energy is 7.35 eV (7.9 along b, 7.4 at 37° from c and 6.7 at 23° from a). The plasmon is given for light polarised in the direction in which the crystal conducts best. With the transitions between bands, the lowest plasmon lies at 12.70 eV, where that polarisation's ε₁ rises through zero and ε₂, with the free electrons' part, is 0.33.", "For light polarised in the direction in which the crystal conducts best, the ε₂ of the transitions between bands is already over 1 at 0.3 eV, the lowest energy that is looked at, so no onset is given. A clear window, in which it stays under 1 just above the plasmon, is looked for only where the plasmon lies under 5 eV.", "At 633 nm, depending on the polarisation, the reflectance runs from 79 to 84%, a contrast of 5 points.", "The absorption of a small sphere of it in water has no strong, clear peak between 0.5 and 5 eV, but rises to 121 μm² per μm³ by 5 eV. The sphere's plasmon needs ε₁ near −3.5 and a small ε₂.", "The remaining notes are on the crystal's structure and ground state.", "The crystal's relaxation began in space group P-1 with 6 atoms in the primitive cell, and ended within 0.03 Å of the higher symmetry of space group P2_1/m."]}, "run_times": {"this_property": ["r²SCAN+rVV10 single point with independent-particle optics (6 atoms, 360 k-points, 180-point k-mesh for the optics, 87 bands, k·p interpolation between the k-points): 54 s on 4 vCPUs (AMD EPYC)."]}}